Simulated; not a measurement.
{"step": "HCl* → Cl* + H*", "covered_by": "F*, 20 in the cell, or 12.7 a nm²", "face": "IrSi(011)", "about": "Part of a network of reactions for the thermal atomic layer deposition of IrSi on itself. The slab was cut from the crystal at rev-vdW-DF2's lattice (a = 5.556, b = 3.295, c = 6.265 Å), and is 7.4 Å thick, with its lowest 50% of atoms held and Si outermost. In rev-vdW-DF2 it had the lowest surface energy, by only 1 to 3%, of 38 endings of 9 low-index faces that aren't polar, each in its smallest cell, at chemical potentials midway between those of the film's equilibria with its two neighbouring solids. In rev-vdW-DF2's tests of this slab with Cl, CO and an adatom, a finer k-mesh than the energies' moved an energy of adsorption by up to 0.03 eV (1.6%), and more held layers by 0.07 eV (4.1%), where the percentages are of those energies' mean size.", "method": "Plane-wave PAW DFT in our DFT code. rev-vdW-DF2 made the structures and vibrations, from starts that learned potentials proposed, and r²SCAN+rVV10, optB88-vdW and RPBE are single points on those structures. optB88-vdW is close kin to rev-vdW-DF2, so their agreement shows little. RPBE has no dispersion, so it binds large fragments too weakly, to the slab and to each other. A star marks what is adsorbed. Energies are electronic, with no zero-point energy unless they say so. PET-MAD ran with D3 dispersion. The slab is Ir48Si48, with its lowest 48 atoms held, in a cell of 1.57 nm² by 22.5 Å, with a dipole correction. Its k-mesh is 2×2 shifted for structures and 2×2 shifted for energies, which are extrapolated from a Gaussian smearing of 0.2 eV. Each energy had a search for lower electronic states. rev-vdW-DF2's also tested for a magnet, and the other methods have spin only where it found one. In a bond or a structure the slab's atoms are marked (s) and the layer's (l), and z is from the slab's highest atom under the layer alone. Atoms count as bonded within 1.22 times the sum of their covalent radii plus 0.1 Å, and hollows of different stacking aren't told apart. Wavenumbers are with the slab held still, so by the reduced mass the stretch of a bond to one of its atoms is too low, by up to about half where that atom is much the lighter. The layer is held still too, so the stretch of a heavy atom's bond to one of its light atoms can be several times too low. The layer's copies are spectators, and whatever the equation names is added to them. Every structure has that same count, which stay whole on the slab but are arranged anew, and its energy is taken against the layer alone, as its own search arranged it, which needn't be the lowest way. What is added can squeeze the spectators into the rest of a small cell, which can cost more than on a wide face at this coverage. Only a metal atom that is added, bare or in a complex, may bond to spectators, and not if one of its ligands is their like. Any other bond to one counts as another species, and so as another step. Whether such a layer would form, or last at a process's temperature, isn't tested here. Each reactant and product is at its lowest found, in a cell of its own with the whole layer.", "the_layer_alone_in_rev-vdW-DF2": {"copies_by_their_bonds": {"F to 1 Si": 14, "F to 1 Ir and 1 Si": 6}, "it_rebuilds_the_face": "It moves atoms of the slab by up to about 1.6 Å."}, "search": "The learned potential PET-MAD began 18 scans and 40 guesses with the bonds half made, tried tops in 80 further arrangements of the spectators, and refined the lowest. DFT tried 1 of its lowest paths, and a lower one may exist. Moves between sites, of the spectators too, are taken to be faster than the step.", "known_errors": ["Against 15 barriers of small molecules on Ru, Rh, Ir and NiAl, derived from measurements (three are those of functionals that match molecular beams, one of them RPBE), the mean absolute error was 0.41 eV (46% of the mean size) in rev-vdW-DF2, 0.50 (55%) in r²SCAN+rVV10, 0.35 (39%) in optB88-vdW and 0.16 (18%) in RPBE. On average rev-vdW-DF2 put the 7 from the gas 0.56 eV (77%) too low, the 5 splittings on the surface 0.29 eV (31%) too low and the 3 recombinations 0.28 eV (22%) too high. In rev-vdW-DF2, 29 differences between them of over 0.2 eV (0.87 on average) were 58% off, and 86% had the right sign. So rev-vdW-DF2 missed our pass mark (0.2 eV and 25%, with differences under 50% off and 85% right in sign). RPBE met it. Trends between faces are barely tested. No measured case had a halogen, a precursor or a large ligand, or was on Mo or a silicide.", "That check is of clean faces. Among spectators only two values were checked, water's binding among O on Ru and CO's barrier to burning among O on Rh (with 0.44 of a layer, against the measured 0.5), and the mean absolute error was 0.18 eV (20% of the mean size) in rev-vdW-DF2, 0.33 (37%) in r²SCAN+rVV10, 0.18 (21%) in optB88-vdW and 0.27 (30%) in RPBE. These are too few for a pass.", "A lower arrangement may exist. A fragment that is no step's reactant has seldom had such a start.", "Of 161 random states and tops on covered faces, a search twice as long from another seed found one lower by over 0.1 eV for 29 (18%), by 1.12 eV at most, and only a higher one for 25. It found one for 1 of the 2 that had none.", "In 14 random cases with no spin in the narrower cells, VASP's r²SCAN+rVV10 gave the saddles' heights over their two ends within 0.008 eV of this program's on average (1.0% of their mean size), and 0.04 eV at worst."], "outcome": "On the lowest proposed path DFT couldn't converge this step's saddle, so the barrier is only an estimate, which may be too high or too low. The top is no stationary point: DFT relaxed it with its reacting coordinates held where PET-MAD's path was highest, and with springs on any other bond within the adsorbate that was about to part. ", "top_above_the_reactants_eV": {"clean": {"rev-vdW-DF2": 0.08, "r²SCAN+rVV10": 0.08, "optB88-vdW": 0.11, "RPBE": 0.23}}, "top_above_the_free_molecule_eV": {"clean": {"rev-vdW-DF2": -0.26, "r²SCAN+rVV10": -0.31, "optB88-vdW": -0.26, "RPBE": 0.22}}, "top_above_the_products_eV": {"clean": {"rev-vdW-DF2": 1.47, "r²SCAN+rVV10": 1.75, "optB88-vdW": 1.43, "RPBE": 1.55}}, "reaction_energy_eV": {"clean": {"rev-vdW-DF2": -1.39, "r²SCAN+rVV10": -1.67, "optB88-vdW": -1.33, "RPBE": -1.32}}, "in_rev-vdW-DF2": {"apart": {"HCl*": "it lies clear of the slab", "Cl*": "Cl to 1 Ir and 1 Si", "H*": "H to 1 Ir"}, "at_the_top": {"bonds_to_the_slab_Å": {"Cl1–Ir(s)": [2.45]}, "own_bonds_Å": {"Cl1–H2": 1.41}, "bader_charge_e": 0.09, "bader_charges_e": {"Cl1": -0.2, "H2": 0.29}, "work_function_eV": {"the_layer_alone": 6.93, "with_it": 6.79}, "wavenumbers_cm-1": "300i 109 200 249 620 1424", "to_the_nearest_spectators_Å": ["Cl1–F(l) 2.87", "Cl1–F(l) 2.88", "Cl1–F(l) 3.01"], "structure_Å": "Cl1 0.00 0.00 0.07; H2 0.88 -1.00 -0.40; Ir(s) -0.71 -0.62 -2.19; F(l) -0.81 2.51 1.20; F(l) 2.71 -0.67 0.80; F(l) -2.53 -1.55 0.57"}}, "notes": ["Where a top lies below the reactants or the products, the barrier is only the rise to the higher of those."], "doubts": ["The barrier to getting through the layer from the gas has no estimate here, and may be what limits this step.", "Some of these results are doubtful; see the notes after them."], "notes_on_the_results": {"doubts": ["HCl*, with the layer, moves an atom of the slab by about 2.11 Å, so it doesn't simply lie on the face as that was cut.", "Cl*, with the layer, moves an atom of the slab by about 2.22 Å, so it doesn't simply lie on the face as that was cut.", "In rev-vdW-DF2 1 of 3 starts of Cl* didn't stay as they were. The lowest of those moved an atom of the surface by 2.7 Å, 0.77 eV below the given state, which may be short-lived.", "H*, with the layer, moves an atom of the slab by about 1.92 Å, so it doesn't simply lie on the face as that was cut.", "In rev-vdW-DF2 1 of 4 starts of H* didn't stay as they were. The lowest of those moved an atom of the surface by 2.4 Å, 0.13 eV below the given state, which may be short-lived.", "The top, with the layer, moves an atom of the slab by about 2.04 Å, so it doesn't simply lie on the face as that was cut.", "The top is taken against the reactant's rearranged layer too.", "The layer itself may not last. In rev-vdW-DF2 a structure of it in which one of the slab's atoms left its site lay 0.42 eV lower, and was set aside."]}, "run_times": ["a search for a fragment's layers with the learned potential PET-MAD (120 atoms): 2,787 s on 16 vCPUs (AMD EPYC).", "anneals by molecular dynamics, and relaxations with a learned potential, and not DFT (116 atoms): 108 s on one shared H100.", "relaxations with a learned potential, and not DFT (116 atoms): 1 s on one shared H100.", "rev-vdW-DF2 relaxation of a slab in our DFT code, 5 runs (116 atoms): 159 to 416 s each on 16 vCPUs (AMD EPYC, Intel Xeon).", "rev-vdW-DF2 single point on a slab in our DFT code, with a search for lower electronic states, 5 runs (116 to 118 atoms): 55 to 441 s each on 16 vCPUs (AMD EPYC, Intel Xeon).", "a search for a fragment's poses with the learned potential PET-MAD (98 atoms): 233 s on 16 vCPUs (Intel Xeon).", "a search for a step's saddles with the learned potential PET-MAD, 2 runs (98 to 118 atoms): 788 to 2,854 s each on 16 vCPUs (AMD EPYC, Intel Xeon).", "a search for a fragment's poses among spectators with the learned potential PET-MAD (118 atoms): 2,931 s on 16 vCPUs (Intel Xeon).", "rev-vdW-DF2 search for a saddle and its ends in our DFT code, with the learned potential PET-MAD choosing the steps (118 atoms): 925 s on 16 vCPUs (AMD EPYC).", "r²SCAN+rVV10 single point on a slab in our DFT code, with a search for lower electronic states, 3 runs (116 to 118 atoms): 179 to 219 s each on 16 vCPUs (AMD EPYC).", "optB88-vdW single point on a slab in our DFT code, with a search for lower electronic states, 3 runs (116 to 118 atoms): 39 to 70 s each on 16 vCPUs (AMD EPYC, Intel Xeon).", "RPBE single point on a slab in our DFT code, with a search for lower electronic states, 3 runs (116 to 118 atoms): 32 to 74 s each on 16 vCPUs (AMD EPYC, Intel Xeon).", "rev-vdW-DF2 force constants of an adsorbate by finite differences in our DFT code (118 atoms): 480 s on 16 vCPUs (Intel Xeon)."]}